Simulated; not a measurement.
{"formula": "BaSrAl4O8", "space_group": "Imm2", "property": "spin–orbit splittings at the band edges", "method": {"name": "r²SCAN with spin–orbit coupling", "program": "dft", "known_error": "In our tests on 11 semiconductors with no atom heavier than tellurium, r²SCAN's split-off energies were typically 5% under the measured ones (in Carrier and Wei, arXiv:cond-mat/0403409), while its gaps are usually too narrow, and its spin splittings have had only one test against measurement (Sakano et al., arXiv:1205.3005)."}, "notes": ["The bands, and so the gap, were made self-consistent with spin–orbit coupling, with no atom moved.", "Coordinates of k are in the reciprocal axes of the conventional cell.", "The remaining notes are on the crystal's structure and ground state.", "The gap in r²SCAN is typically 20 to 30% too narrow, by our tests."], "values": {"r²SCAN_gap_without_the_coupling_eV": 5.13, "r²SCAN_gap_with_the_coupling_eV": 5.13, "valence_top_at": "zone-boundary point k = (0, 0.5, 0.5)", "conduction_bottom_at": "Γ", "valence_spin_splitting_meV": 0, "valence_spin_splitting_coefficient_α_eV_Å": "under 0.05", "conduction_spin_splitting_meV": 0, "conduction_spin_splitting_coefficient_α_eV_Å": "under 0.05"}, "structure": {"cell": {"a": 8.35, "b": 9.113, "c": 5.086}, "sites": [["Ba", "2a", 0, 0, 0], ["Sr", "2b", 0, 0.5, 0.45], ["Al", "8e", 0.203, 0.3329, 0.9679], ["O", "4c", 0.2134, 0, 0.5761], ["O", "4d", 0, 0.3289, 0.052], ["O", "8e", 0.217, 0.3227, 0.623]], "relaxed_in": "r²SCAN", "starting_structure": "a calculated one, made by putting other elements into a structure from the Materials Project or the Crystallography Open Database and relaxing it with the learned potential PET-OMat"}, "ground_state": {"method": "r²SCAN", "program": "dft", "energy_above_hull_meV_per_atom": 0, "magnetic_order": "none"}, "notes_on_the_results": {"notes": ["Without the coupling, neither edge is a threefold level that lies clear of the other bands, so no split-off energy is given.", "Spins at the valence edge: the band's two branches lie within 1 meV of each other. Near the zone-boundary point k = (0, 0.5, 0.5) they have no splitting that is linear in k, or one with a coefficient under 0.05 eV Å. The fit gives about 0.011, which is too small to be resolved here.", "Spins at the conduction edge: the band's two branches lie within 1 meV of each other. Near Γ they have no splitting that is linear in k, or one with a coefficient under 0.05 eV Å. The fit gives about 0.019, which is too small to be resolved here."]}, "run_times": {"this_property": ["r²SCAN+SOC single point with band energies (14 atoms, 45 k-points, with a search for the band edges over many further k-points): 28 s on 16 vCPUs (AMD EPYC)."]}}